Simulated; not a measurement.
{"formula": "MgAg3Al3", "space_group": "R-3", "property": "relaxed structure and formation energy", "method": {"name": "r²SCAN", "program": "dft", "known_error": "On alloys and other crystals with few anions or none in our tests, it missed measured formation enthalpies by 0.05 eV per atom and volumes by 1.5% on average. Its competing phases and elements may have used any of our builds. Put on one zero, their energies agreed within 0.13 meV per atom in nine of ten, but about one magnetic run in fifty ended in another state."}, "notes": ["A learned potential took the relaxation's first steps, and DFT finished it. No distortion of lower symmetry was looked for, except any that an order of spins or orbitals brings, so the crystal may be unstable against one.", "The hull is built from a list of measured and predicted phases of these elements, in the same method. Most of those were relaxed by a learned potential and then loosely by DFT, which in a few left the potential's cell as it was.", "In our tests the cohesive energies of 22 transition metals missed by 0.4 eV per atom on average, and a compound carries its elements' errors in proportion.", "The states at the Fermi level are averaged over about 0.1 eV.", "The formation energy is relative to hcp Mg, fcc Ag and fcc Al.", "Our list of phases has no other structure of this formula, so none was compared."], "values": {"formation_energy_eV_per_atom": -0.052, "energy_above_hull_meV_per_atom": 50, "cohesive_energy_eV_per_atom": 3.07, "band_gap_eV": 0.0, "states_at_fermi_level_per_eV_per_atom": 0.24, "unenhanced_sommerfeld_coefficient_mJ_per_K2_per_mol_of_atoms": 0.57, "density_g_per_cm3": 5.39, "volume_Å3_per_atom": 18.88, "magnetic_order": "none", "dimensions_of_bonding": 3, "is_polar": false, "nearest_neighbours_Å": {"Ag–Al": 2.56, "Mg–Ag": 2.73}, "neighbours": {"Mg": "6 Ag (3 at 2.73 and 3 at 2.74 Å) and 6 Al (3 at 3.16 and 3 at 3.19 Å)", "Ag": "5 Al at 2.56 to 2.91 Å, 2 Mg at 2.73 and 2.74 Å and 2 Ag at 2.87 Å", "Al": "5 Ag at 2.56 to 2.91 Å, 3 Al (2 at 2.91 and 1 at 2.94 Å) and 2 Mg at 3.16 and 3.19 Å"}, "lowest_mixture_of_other_formulas": [{"formula": "MgAg2Al", "space_group": "Fm-3m", "share_of_atoms": 0.571, "formation_energy_eV_per_atom": -0.158, "structure_is_from": "the Materials Project"}, {"formula": "AgAl", "space_group": "Pmmn", "share_of_atoms": 0.286, "formation_energy_eV_per_atom": -0.043, "structure_is_from": "Alexandria"}, {"formula": "Al", "share_of_atoms": 0.143}], "energy_above_that_mixture_meV_per_atom": 50}, "structure": {"cell": {"a": 7.628, "c": 15.736}, "sites": [["Mg", "6c", 0, 0, 0.169], ["Ag", "18f", 0.0017, 0.3152, 0.5501], ["Al", "18f", -0.0007, 0.668, 0.9544]], "relaxed_in": "r²SCAN", "before_relaxation": {"source": "a calculated one from the Alexandria database", "space_group": "R-3", "cell": {"a": 7.697, "c": 15.868}, "sites": [["Mg", "6c", 0, 0, 0.1695], ["Ag", "18f", 0.002, 0.3141, 0.5508], ["Al", "18f", 0.0006, 0.6694, 0.9539]]}}, "notes_on_the_results": {"notes": ["No lower state came from starting with parallel spins."]}, "run_times": {"relaxation_and_ground_state": ["The learned potential PET-MAD, first guess at the structure, which DFT may not use (14 atoms): 11 s on 4 vCPUs (AMD EPYC).", "r²SCAN single point, 2 runs (14 atoms): 13 s (5×5×5 k-mesh, light settings) and 19 s (50 k-points, spin-polarised) on 4 vCPUs (Intel Xeon).", "r²SCAN single point, 3 runs (14 atoms): from 7 s (5×5×5 k-mesh, spin-polarised, light settings) to 17 s (400 k-points) on 16 vCPUs (Intel Xeon), summing to 37 s.", "r²SCAN relaxation, 2 runs (14 atoms): 14 s (162 k-points, 6 steps) and 21 s (400 k-points, 3 steps) on 16 vCPUs (Intel Xeon).", "r²SCAN single point with band energies (14 atoms, 162 k-points, bands at 172 k-points): 24 s on 16 vCPUs (Intel Xeon).", "Together these used 28 vCPU-minutes."]}}